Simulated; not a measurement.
{"formula": "Zr10Ir3Pt3", "space_group": "P-62m", "property": "optical response and colour of a metal", "method": {"name": "r²SCAN", "program": "dft", "known_error": "In our tests on 21 metals, its reflectance near 633 nm missed the measured one by 4 percentage points in the median, but by 19 to 28 in copper, TiN and AuAl₂, and in an earlier test by 38 in VN."}, "notes": ["The spectrum is that of independent particles, without local fields or spin–orbit coupling. The free electrons' damping isn't calculated, but taken as 0.1 eV. The transitions between bands are smeared by 0.1 eV, and their lifetimes, which would smooth peaks and dips, are left out.", "A reflectance is a flat surface's at normal incidence, and the colour is that of its mirror reflection in daylight. They and ε are means over polarisations. The film is free-standing and has that mean ε, and the sunlight is AM1.5G. The sphere is far smaller than the wavelength, and a value for a range is a mean over photon energy.", "The lowest plasmon is taken as the first energy at which ε₁ rises through zero with an ε₂ under 2, or under 5 if that zero is sharp. The strongest peak of energy loss can lie far higher. Over 8 eV ε₁ often grazes zero, so the plasmon can be many eV wide, and another zero could have counted. Its energy hasn't been tested against measurement."], "values": {"unscreened_plasma_energy_of_free_electrons_eV": 2.94, "least_unscreened_plasma_energy_over_polarisations_eV": 2.16, "polarisation_of_plasmon_and_onset": "along c", "lowest_plasmon_eV": 14.22, "interband_onset_eV": null, "reflectance_percent": {"450 nm": 49, "550 nm": 56, "633 nm": 56, "650 nm": 56}, "permittivity_at_633_nm": {"ε1": 2.1, "ε2": 25}, "interband_ε2": {"0.5 eV": 70, "0.75 eV": 41, "1 eV": 34, "1.25 eV": 32, "1.5 eV": 30, "2 eV": 25, "3 eV": 15, "5 eV": 11}, "colour_CIELAB": {"L*": 79, "a*": -1, "b*": 6, "C*": 6}, "sunlight_absorbed_by_an_opaque_piece_percent": 42, "daylight_through_a_10_nm_film_percent": 20, "width_of_hyperbolic_range_eV": 0.0, "absorption_of_a_small_sphere_in_water_um2_per_um3": {"400 to 700 nm": 13, "700 to 1350 nm": 4.4}, "mean_interband_ε2_from_800_to_2500_nm": 38}, "structure": {"cell": {"a": 8.156, "c": 5.441}, "sites": [["Zr", "3f", 0.2431, 0, 0], ["Zr", "3g", 0.7549, 0, 0.5], ["Zr", "4h", "1/3", "2/3", 0.2466], ["Ir", "3f", 0.6049, 0, 0], ["Pt", "3g", 0.3979, 0, 0.5]], "relaxed_in": "r²SCAN", "starting_structure": "a calculated one from the Materials Project"}, "ground_state": {"method": "r²SCAN", "program": "dft", "energy_above_hull_meV_per_atom": 29, "magnetic_order": "none"}, "notes_on_the_results": {"notes": ["The free electrons' plasma energy is 2.94 eV (2.2 across c and 4.1 along c). The plasmon is given for light polarised along c, where the crystal conducts best. That polarisation's ε₁ first rises through zero at 1.13 eV, but with an ε₂ of 25 that is too damped to count as a plasmon. The lowest zero that is sharp, or has little loss, is the plasmon at 14.22 eV.", "For light polarised along c, the ε₂ of the transitions between bands is already over 1 at 0.3 eV, the lowest energy that is looked at, so no onset is given. A clear window, in which it stays under 1 just above the plasmon, is looked for only where the plasmon lies under 5 eV.", "At 633 nm, depending on the polarisation, it reflects 57% across c and 54% along c, a contrast of 2 points by the unrounded values.", "The absorption of a small sphere of it in water has no strong, clear peak between 0.5 and 5 eV, but rises to 50 μm² per μm³ by 5 eV. The sphere's plasmon needs ε₁ near −3.5 and a small ε₂.", "From 0.65 eV to 1.12 eV, ε₁ is negative for one polarisation and positive for another, and that is the widest of several such stretches. But to count as hyperbolic it has to be larger in size than ε₂ in both, and no such range is 0.05 eV wide. Within that stretch it comes nearest at 0.96 eV, where ε is 9.0 + 40i across c and −12 + 25i along c."]}, "run_times": {"this_property": ["r²SCAN single point with independent-particle optics (16 atoms, 216 k-points, 286 bands, k·p interpolation between the k-points): 4.5 min on 4 vCPUs (AMD EPYC)."]}}